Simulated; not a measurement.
{"formula": "Y2MnFeO6", "space_group": "P2_1/c", "property": "refractive index and optical absorption", "method": {"name": "r²SCAN+U by independent particles, moved to HSE06's gap, without excitons, local fields, phonons or spin–orbit coupling", "program": "dft", "known_error": "We have no test on magnets, and in our tests on 54 other crystals with direct gaps over 1.2 eV, it missed the refractive index measured below the gap by 3% on average."}, "notes": ["In a magnet one shift for all transitions is crude, and those within an ion's own shell, which colour many such crystals, are missing.", "The onsets share the error of HSE06's gap. In our tests on 44 magnetic insulators of 3d metals, HSE06 missed the measured gap, mostly an edge of absorption, by 0.7 eV on average, and was usually too wide.", "Coordinates of k are in the reciprocal axes of the conventional cell.", "The remaining notes are on the crystal's structure and ground state.", "In our tests on oxides, the gap in r²SCAN with a U missed measured ones by 0.5 eV on average, and was about as often too wide as too narrow.", "r²SCAN+U can choose the wrong magnetic order, or give one to a crystal that really has none."], "values": {"refractive_index_at_long_wavelengths": 2.2, "electronic_permittivity": 4.82, "refractive_index_at_589_nm": 2.32, "refractive_index_at_589_nm_by_polarisation": {"at 62° from c": 2.25, "along b": 2.33, "at 27° from a": 2.36}, "birefringence_at_long_wavelengths": 0.082, "birefringence_at_589_nm": 0.117, "abbe_number": null, "onset_of_direct_absorption_at_1_per_μm_eV": 2.65, "onset_above_band_gap_eV": 0.39, "onset_of_direct_absorption_at_10_per_μm_eV": 3.24, "direct_absorption_at_589_nm_per_μm": 0, "efficiency_of_an_ideal_solar_cell_0.5_μm_thick_by_direct_absorption_percent": 7.9}, "structure": {"cell": {"a": 5.284, "b": 5.718, "c": 9.114, "beta": 124.88}, "sites": [["Y", "4e", 0.2706, 0.0765, 0.751], ["Mn", "2a", 0, 0, 0], ["Fe", "2d", 0.5, 0, 0.5], ["O", "4e", 0.1308, 0.0388, 0.2431], ["O", "4e", 0.2563, 0.6813, 0.0589], ["O", "4e", 0.3597, 0.187, 0.0537]], "relaxed_in": "r²SCAN+U (U = 1.7 eV on Mn and 2.5 eV on Fe)", "starting_structure": "a calculated one from the Materials Project"}, "ground_state": {"method": "r²SCAN+U", "program": "dft", "energy_above_hull_meV_per_atom": 20, "magnetic_order": "antiferromagnetic"}, "notes_on_the_results": {"notes": ["Every transition is moved up by 1.32 eV, which makes the least direct gap 2.65 eV, as in HSE06. The band gap in HSE06 is 2.27 eV, and without phonons nothing is absorbed between the two.", "The transition across r²SCAN+U's least direct gap, at a point near k = (0.32, 0.26, 0.17), is weak: its Kane energy 2|p|²/m is 0.05 eV, as a mean over polarisations. No transition at that point up to 3.0 eV higher has a mean Kane energy of 1 eV.", "Some polarisation reaches 1 per μm at 2.65 eV, and at 2.89 eV all of them do, a spread of 0.23 eV. The first polarisation lies at 3° from a and the last nearly perpendicular to the ab plane, 89° apart.", "Up to 10 eV, the mean ε₂, smoothed, has peaks of 1.8 at 3.7 eV, 3.1 at 5.5 eV and 4.1 at 6.9 eV.", "The mean index rises by 0.1630 from 656 to 486 nm, for an Abbe number of 8.1, which doesn't count, since the crystal absorbs at or near those wavelengths.", "Sunlight (AM1.5G) offers 9.5 mA/cm² above the band gap of 2.27 eV, of which a film 500 nm thick on a mirror, with no reflection at its front, absorbs 4.4 by direct transitions. With only the radiative loss of a perfect absorber with that gap, a film's efficiency would be 7.9%. With so indirect a gap a real film also absorbs with a phonon's help, as silicon does, and could be far more efficient."]}, "run_times": {"this_property": ["HSE06 single point with band energies (20 atoms, 36 k-points, bands at 7 k-points, spin-polarised): 1.8 min on 16 vCPUs (Intel Xeon).", "r²SCAN+U single point with independent-particle optics, 2 runs (20 atoms, 200 k-points, spin-polarised): 73 s (1 k-point for the optics, 65 empty bands) and 34 min (93 empty bands) on 16 vCPUs (AMD EPYC).", "Together these used 9.7 vCPU-hours."]}}